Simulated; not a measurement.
{"formula": "Ta2O5", "space_group": "Cm", "property": "piezoelectric response", "method": {"name": "r²SCAN, from the Berry phases and stresses of strained cells, the Born charges and the vibrations at Γ, at 0 K", "program": "dft", "known_error": "In our tests of r²SCAN on three crystals like wurtzite, d₃₃ was 2 to 20% from the measured one, and a soft crystal's coefficients, or those whose electrons' and atoms' parts largely cancel, can be much further off."}, "notes": ["The coefficients are the independent ones of one domain, in Voigt's notation, with x along a and y in the plane of a and b. e is for a held strain, and d for a free crystal.", "The values leave out spin–orbit coupling.", "The remaining notes are on the crystal's structure and ground state.", "In a wide-gap oxide of Ti, V, Nb, Ta, Mo or W, the gap in r²SCAN is typically 0 to 15% below the measured edge of absorption, by our tests."], "caution": "The crystal's structure or ground state is in some doubt; see the notes after the results.", "values": {"largest_longitudinal_e_C_per_m2": 1.56, "largest_longitudinal_d_pC_per_N": 5.7, "largest_shear_d_pC_per_N": 10.4, "size_of_hydrostatic_d_pC_per_N": 2.2, "largest_longitudinal_g_mV_m_per_N": 19.9, "largest_thickness_coupling_k2_percent": 2.5, "largest_shear_thickness_coupling_k2_percent": 2.8, "largest_clamped_film_e31f_C_per_m2": 1.26, "largest_harvesting_figure_GPa": 7.1, "e_C_per_m2": {"e11": -0.78, "e12": 0.38, "e13": 0.92, "e15": 0.09, "e24": -0.12, "e26": 0.33, "e31": -0.42, "e32": 1.02, "e33": -1.3, "e35": 0.33}, "d_pC_per_N": {"d11": -4.5, "d12": 2.2, "d13": 4.0, "d15": 0.7, "d24": -2.2, "d26": 5.4, "d31": -2.3, "d32": 6.4, "d33": -5.4, "d35": -0.8}, "elastic_constants_GPa": {"C11": 298, "C12": 106, "C13": 82.2, "C22": 257, "C23": 66.5, "C33": 291, "C44": 69.7, "C55": 85.1, "C66": 63.3, "C15": -28.8, "C25": 20.7, "C35": -37.6, "C46": 6.9}}, "structure": {"cell": {"a": 12.646, "b": 6.989, "c": 7.149, "beta": 121.84}, "sites": [["Ta", "2a", 0, 0, 0], ["Ta", "2a", 0.0483, 0, 0.5536], ["Ta", "2a", 0.4796, 0, 0.4523], ["Ta", "2a", 0.5438, 0, 0.0457], ["Ta", "4b", 0.2739, 0.2641, 0.0405], ["O", "2a", 0.0739, 0, 0.3191], ["O", "2a", 0.3158, 0, 0.161], ["O", "2a", 0.5091, 0, 0.7393], ["O", "2a", 0.5946, 0, 0.3662], ["O", "2a", 0.7285, 0, 0.1449], ["O", "2a", 0.8262, 0, 0.9457], ["O", "2a", 0.9562, 0, 0.7042], ["O", "4b", 0.1249, 0.208, 0.0603], ["O", "4b", 0.165, 0.1949, 0.737], ["O", "4b", 0.4238, 0.2005, 0.9943], ["O", "4b", 0.4255, 0.269, 0.3751]], "relaxed_in": "r²SCAN", "starting_structure": "a calculated one from the Materials Project"}, "ground_state": {"method": "r²SCAN", "program": "dft", "energy_above_hull_meV_per_atom": 56, "magnetic_order": "none"}, "notes_on_the_results": {"notes": ["The longitudinal e is largest in size along (x, y, z) = (−0.30, 0.00, 0.96), at −1.56 C/m². Of that, +0.07 comes from the electrons with the atoms held, and −1.63 from the atoms' shifts, to which the vibration at 196 cm⁻¹ (55% Ta and 45% O, by kinetic energy) gives −0.91.", "A plate's most nearly longitudinal thickness vibration has a coupling k² of up to 2.5%, with the plate's normal along (x, y, z) = (−0.21, 0.00, 0.98). Along it, the static permittivity with the cell held is 31.4, and the stiffness against stretching is 318 GPa. A shear thickness vibration's k² is up to 2.8%, with the normal along (x, y, z) = (−0.80, 0.00, 0.60). Its motion is along (x, y, z) = (0.63, 0.00, 0.78), with an e of 0.93 C/m² in size and a stiffness at zero field of 107 GPa. The static permittivity along that normal is 32.2.", "In a film that its substrate holds in the plane, the transverse coefficient e₃₁,f, which is the charge on its faces for a stretch in the plane, is up to 1.26 C/m² in size, with the film's normal along (x, y, z) = (−0.05, 0.00, 1.00). With that normal, e₃₁,f is +1.26 C/m² for a stretch along (x, y, z) = (0.00, 1.00, 0.00), against +0.06 for one across that. Of the +1.26, −0.04 comes from the electrons with the atoms held, and +1.30 from the atoms' shifts. The harvesting figure e₃₁,f²/ε is up to 7.1 GPa, with the normal along (x, y, z) = (0.61, 0.00, 0.80), where e₃₁,f is 1.21 C/m² in size and the film's relative permittivity is 23.2.", "In size, the largest longitudinal d is 5.7 pC/N, along (x, y, z) = (−0.19, 0.00, 0.98). The largest voltage coefficient g of a plate with electrodes on its faces, which is d over the free crystal's permittivity, both along its normal, is 19.9 mV m/N, along (x, y, z) = (0.98, 0.00, 0.18). The largest shear coefficient of any cut is 10.4 pC/N in size, with the field along (x, y, z) = (0.43, 0.00, 0.90), and the shear in the plane normal to the field. The hydrostatic coefficient, which is the polarisation that an equal pressure on all sides gives, is 2.2 pC/N in size.", "The remaining notes are on the crystal's structure and ground state.", "The crystal lies 56 meV per atom above another structure of this formula, one built by analogy with a form of Nb₂O₅, in space group C2/c.", "Another structure of this formula, one from the Materials Project in space group C2/m, lies 42 meV per atom below the crystal."]}, "run_times": {"this_property": ["r²SCAN DFPT Γ-point phonons, permittivity and Born charges with their ground state (21 atoms, 48 k-points, further k-points of its own for the field's response): 69 s on 16 vCPUs (AMD EPYC).", "r²SCAN single point with Berry-phase polarisation, 5 runs (21 atoms, 4×4×4 k-mesh): 59 to 63 s each on 4 vCPUs (AMD EPYC), summing to 5.1 min.", "r²SCAN single point with Berry-phase polarisation, 4 runs (21 atoms, 4×4×4 k-mesh): 37 to 43 s each on 16 vCPUs (AMD EPYC), summing to 2.6 min.", "Together these used 81 vCPU-minutes."]}}